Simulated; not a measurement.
{"formula": "Cs4Bi2CuCl12", "space_group": "C2/m", "property": "altermagnetism and spin splitting", "method": {"name": "r²SCAN+U+rVV10 (U = 3 eV on Cu)", "program": "dft", "known_error": "Its classing of a given order agreed with a second analysis for all 137 antiferromagnets in our tests, so it is as sure as the calculated order and structure."}, "notes": ["The values leave out spin–orbit coupling.", "The remaining notes are on the crystal's structure and ground state.", "In our tests on five chlorides and bromides, the gap in r²SCAN with a U was up to 1.5 eV too narrow.", "r²SCAN+U+rVV10 can choose the wrong magnetic order, or give one to a crystal that really has none.", "Where Cu is beyond divalent, the gap and the moments can be false: r²SCAN with a U gave both to LaCuO₃, whose films are paramagnetic metals (Wang et al., arXiv:2504.07369, 2025)."], "values": {"is_altermagnet": false, "largest_spin_moment_within_a_sphere_μB": 0.54}, "structure": {"cell": {"a": 13.065, "b": 7.298, "c": 13.069, "beta": 111.92}, "sites": [["Cs", "4i", 0.1231, 0, 0.3765], ["Cs", "4i", 0.3739, 0, 0.1266], ["Bi", "4i", 0.2502, 0, 0.7444], ["Cu", "2a", 0, 0, 0], ["Cl", "4i", 0.1271, 0, 0.8746], ["Cl", "4i", 0.3749, 0, 0.6264], ["Cl", "8j", 0.1113, 0.2253, 0.112], ["Cl", "8j", 0.1273, 0.2515, 0.6248]], "relaxed_in": "r²SCAN+U+rVV10 (U = 3 eV on Cu)", "starting_structure": "a guess, made by putting other elements into another crystal's structure, and relaxing or resizing it with learned potentials"}, "ground_state": {"method": "r²SCAN+U+rVV10", "program": "dft", "energy_above_hull_meV_per_atom": 2, "magnetic_order": "antiferromagnetic"}, "notes_on_the_results": {"notes": ["In the calculated order, spins are opposed in all of the Cu–Cu pairs at 7.30 Å and in half at 7.48 Å. The real crystal's pattern can be another.", "It isn't an altermagnet, since a translation takes one spin's atoms to the other's, which makes the two spins' bands the same at every k-point. None of the orders that were searched is one."]}}